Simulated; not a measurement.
{"formula": "CdGa4Sb4S", "space_group": "R3m", "property": "Seebeck coefficient against doping and temperature", "of": {"carriers": "holes"}, "method": {"name": "Boltzmann equation at a constant relaxation time, on HSE06's bands with spin–orbit coupling, as our own script fitted them to its levels and r²SCAN's", "program": "The DFT code and BoltzTraP2 26.3.1", "known_error": "In our tests on 16 doped crystals with gaps under 1 eV in r²SCAN, it missed 66 measured coefficients by 20 μV/K in the median, and nine in ten by under 70. Our checks add no k-points between the lines that a note describes, so a value can occasionally be off by several times what they show, above all where many bands cross near an edge, as in a supercell."}, "notes": ["Each mass is that of one parabolic band with as many holes and the same conductivity or Seebeck coefficient. Those are of the holes alone, and count the undoped crystal's own among them.", "While one sign of carrier conducts, the coefficient depends on how the relaxation time changes with energy, and not on its length. The second set of values has scattering in proportion to the density of states, which in doped crystals missed measurements by more, nearly always falling short, and sometimes had the wrong sign.", "Doping only moves the Fermi level in the static crystal's bands, which is crude at 10²¹ per cm³. Phonon drag and polarons are left out, and whether the crystal can be so doped or so heated isn't calculated.", "The remaining notes are on the crystal's structure and ground state.", "The ground state's two gaps alone don't show whether spin–orbit coupling has inverted the bands.", "With spin–orbit coupling a gap in r²SCAN+rVV10 is usually too narrow, unless the bands are inverted, so it needn't be nearer the real one than the gap without."], "caution": "Some of these results are doubtful; see the notes after them.", "structure": {"cell": {"a": 4.289, "c": 52.38}, "sites": [["Cd", "3a", 0, 0, 0], ["Ga", "3a", 0, 0, 0.1961], ["Ga", "3a", 0, 0, 0.3946], ["Ga", "3a", 0, 0, 0.5969], ["Ga", "3a", 0, 0, 0.7952], ["Sb", "3a", 0, 0, 0.1455], ["Sb", "3a", 0, 0, 0.5463], ["Sb", "3a", 0, 0, 0.7446], ["Sb", "3a", 0, 0, 0.9471], ["S", "3a", 0, 0, 0.3504]], "relaxed_in": "r²SCAN+rVV10", "starting_structure": "a calculated one, made by putting other elements into a structure from the Materials Project or the Crystallography Open Database and relaxing it with the learned potential PET-OMat"}, "values": {"net_doping_per_cm3": [1e+18, 1e+19, 1e+20, 1e+21], "seebeck_coefficient_microvolt_per_K": {"300 K": [310, 128, 34, null], "600 K": [394, 205, 81, null], "900 K": [299, 270, 131, null]}, "seebeck_coefficient_with_scattering_by_density_of_states_microvolt_per_K": {"300 K": [260, 88, -5, null], "600 K": [335, 151, 9, null], "900 K": [-24, 191, 40, null]}, "seebeck_coefficient_by_axis_microvolt_per_K": {"a": {"300 K": [311, 128, 32, null], "600 K": [394, 204, 78, null], "900 K": [338, 268, 128, null]}, "c": {"300 K": [null, null, 130, null], "600 K": [null, null, 187, null], "900 K": [-341, 362, 224, null]}}, "conductivity_over_relaxation_time_1e18_per_ohm_m_s": {"300 K": [0.16, 1.4, 5.7, null], "600 K": [0.11, 1.0, 5.6, null], "900 K": [0.11, 0.78, 5.4, null]}, "conductivity_over_relaxation_time_by_axis_1e18_per_ohm_m_s": {"a": {"300 K": [0.24, 2.0, 8.5, null], "600 K": [0.17, 1.5, 8.3, null], "900 K": [0.15, 1.2, 7.9, null]}, "c": {"300 K": [null, null, 0.3, null], "600 K": [null, null, 0.39, null], "900 K": [0.018, 0.033, 0.44, null]}}, "undoped_seebeck_coefficient_microvolt_per_K": {"300 K": -300, "600 K": -192, "900 K": -160}, "undoped_seebeck_coefficient_with_scattering_by_density_of_states_microvolt_per_K": {"300 K": -845, "600 K": -434, "900 K": -293}, "undoped_seebeck_coefficient_by_axis_microvolt_per_K": {"a": {"300 K": -87, "600 K": -78, "900 K": -86}, "c": {"300 K": -1030, "600 K": -574, "900 K": -426}}, "undoped_conductivity_over_relaxation_time_1e18_per_ohm_m_s": {"300 K": 1.5e-05, "600 K": 0.0081, "900 K": 0.083}, "undoped_conductivity_over_relaxation_time_by_axis_1e18_per_ohm_m_s": {"a": {"300 K": 1.7e-05, "600 K": 0.0094, "900 K": 0.098}, "c": {"300 K": 1e-05, "600 K": 0.0056, "900 K": 0.054}}, "undoped_carriers_of_each_sign_per_cm3": {"300 K": 30000000000000.0, "600 K": 2.2e+16, "900 K": 3e+17}, "fermi_level_below_the_valence_band_top_eV": {"300 K": [-0.03, 0.05, 0.22, null], "600 K": [-0.13, 0.0, 0.21, null], "900 K": [-0.24, -0.06, 0.18, null]}, "conductivity_mass_in_electron_masses": {"300 K": [0.18, 0.21, 0.49, null], "600 K": [0.25, 0.28, 0.5, null], "900 K": [0.34, 0.36, 0.52, null]}, "seebeck_mass_in_electron_masses": {"300 K": [0.24, 0.23, 0.24, null], "600 K": [0.23, 0.23, 0.3, null], "900 K": [0.27, 0.27, 0.36, null]}, "highest_power_factor_over_relaxation_time_1e10_W_per_m_K2_s": {"300 K": 3.0, "600 K": 8.6, "900 K": 15}, "doping_at_that_power_factor_per_cm3": {"300 K": 4e+20, "600 K": 4e+20, "900 K": 4e+20}, "seebeck_coefficient_at_that_power_factor_microvolt_per_K": {"300 K": 40, "600 K": 67, "900 K": 90}, "with_a_coefficient_of_at_least_100_microvolt_per_K": {"highest_power_factor_over_relaxation_time_1e10_W_per_m_K2_s": {"300 K": 2.4, "600 K": 4.4, "900 K": 14}, "doping_at_that_power_factor_per_cm3": {"300 K": 6e+18, "600 K": 2e+19, "900 K": 3e+20}, "seebeck_coefficient_at_that_power_factor_microvolt_per_K": {"300 K": 170, "600 K": 170, "900 K": 101}}, "gap_of_these_bands_eV": 0.55}, "ground_state": {"method": "r²SCAN+rVV10", "program": "dft", "energy_above_hull_meV_per_atom": 8, "magnetic_order": "none"}, "notes_on_the_results": {"notes": ["The bands are r²SCAN's, corrected by a fit to HSE06's own levels at 34 k-points. Near the edges the fit misses a point that is left out of it by about 3 meV, on average.", "The bands have a gap of 0.55 eV, against a gap of 0.22 eV in r²SCAN with spin–orbit coupling. HSE06 was made self-consistent on a thin k-mesh, which can widen a narrow gap by about 0.05 eV.", "The sums count the calculated bands' states within 1.2 eV of the band edges, with BoltzTraP2's limit on the Fermi function's argument (fd._FD_XMAX) set to 60. For the second set, our script finds the mean squared velocity at each energy in bins of 0.005 meV, on up to eight randomly shifted k-meshes.", "BoltzTraP2 interpolated the bands from 377 k-points that symmetry leaves distinct, and misses further points near the edges by about 1 meV. The crystal's lattice planes lie up to 17.5 Å apart, so each k-point near a band edge was put on a line of 16 across the zone, at right angles to those planes. As a check, the sums were repeated with lines of half as many, and with a Fourier series that is smoother from one line to the next, each time with other random shifts. That changes the given tables of Seebeck coefficients and conductivities by 5% or less, with a coefficient's size taken as at least 86 μV/K and at most 500. The values along an axis are null wherever it conducts under 2% as well as the best, since the fit's errors of a few meV can exceed the bands' own dispersion along it.", "The undoped crystal's own electrons and holes change the coefficient by 10 μV/K or more up to 10¹⁸ per cm³ at 900 K, and the second set's often at heavier doping and lower temperature too. Those values hang on the gap, and on giving electrons and holes the same relaxation time.", "The undoped values hang on the gap, and the coefficient above all on the assumption that electrons and holes have the same relaxation time. At 300 and 600 K they hold only for a perfect crystal, since a real one's defects can outnumber so few carriers.", "A Seebeck coefficient is also null where the Fermi level would lie over 0.5 eV beyond the gap, which wasn't calculated.", "The values without an axis are for grains of all orientations side by side. It can conduct under 5% as well along c as it does at best, so the coefficient there is of little use, and a few carriers of the other sign can set it.", "The highest power factor is sought among the dopings of 10¹⁷ to 10²¹ per cm³ that give the coefficient the carriers' own sign, and leave the Fermi level within 0.5 eV of the gap. At 300, 600 and 900 K its coefficient is under 100 μV/K in size, so the carriers' own conduction of heat would leave a poor thermoelectric.", "The remaining notes are on the crystal's structure and ground state.", "In r²SCAN+rVV10, a gap as narrow as this crystal's is often half the real one, or less."]}, "run_times": {"this_property": ["r²SCAN single point, 2 runs (10 atoms): 12 s (49 k-points) and 20 s (169 k-points) on 4 vCPUs (AMD EPYC).", "r²SCAN single point with band energies, 2 runs (10 atoms, 100 k-points): 14 s (bands at 8 k-points) and 33 s (bands at 55 k-points) on 4 vCPUs (AMD EPYC).", "r²SCAN+SOC single point with band energies, 11 runs (10 atoms, 100 k-points): from 17 s (bands at 4 k-points) to 4.4 min (bands at 99 k-points) on 16 vCPUs, summing to 16 min.", "Gaussian-process model of a hybrid's correction to the bands, 3 runs: 1 to 2 s each on 4 vCPUs (AMD EPYC), summing to 4 s.", "HSE06+SOC single point with band energies, 2 runs (10 atoms, 16 k-points, light settings): 6.9 min (bands at 12 k-points) and 7.8 min (bands at 18 k-points) on 16 vCPUs (AMD EPYC).", "BoltzTraP2, band interpolation and Boltzmann transport, 3 runs (10 atoms, 24 bands): from 34 s to 45 s (both of those: 377 irreducible k-points) on 4 vCPUs (AMD EPYC), summing to 2.0 min.", "Together these used 8.4 vCPU-hours."]}}